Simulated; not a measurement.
{"property": "capture of carriers at a defect's level", "host": "diamond", "formula": "C", "space_group": "Fd-3m", "defect": "As on a site of C next to an interstitial C", "symbol": "As_C–C_i", "level": "(0/-1)", "method": "Every value is calculated by DFT, and not measured, in our plane-wave PAW DFT code. Each is under its method's name: the screened hybrid HSE06; DD-r²SCAN, which is r²SCAN with a share of 1/ε∞ = 0.173 of unscreened exact exchange; the middle-range hybrid HISS; or plain r²SCAN, whose gap is too narrow. The cell has 216 sites, on r²SCAN's lattice, with a shifted 2×2×2 k-mesh and smooth cutoffs centred on 390 eV (HSE06, DD-r²SCAN, HISS and r²SCAN). Each charge's start came from a search of many sites, shapes and spins in r²SCAN and HSE06, on an earlier build, or from further HSE06 relaxations that bettered it. HSE06 relaxed those starts. To find two states that a downhill path joins, one charge's structure is then given the other charge and relaxed. Each method relaxed both states at those spins, and followed each along the line through the minima, with closed shells kept unpolarised. Lower electronic states were searched for at both minima's structures, and not at the other points. The points take a looser SCF tolerance than the default, which moved a test's energy by under 0.2 meV. Where the carrier leaves its orbital on the defect, the difference of the two curves is extended as a straight line. Levels have Kumagai and Oba's correction (Phys. Rev. B 89, 195205), and count from that method's own band edges. Cross-sections follow Alkauskas, Yan and Van de Walle (Phys. Rev. B 90, 075202), on each method's anharmonic curves. All take HSE06's electron–phonon coupling with the bands within 26 meV of the edge, uncorrected for the cell's charge, and a point charge's Sommerfeld factor at HSE06's harmonic mean mass. That analysis is by our own code. There is no spin–orbit coupling, dispersion term, vibrational entropy or narrowing of the gap by vibrations.", "lab_check": {"result": "This kind missed most of the marks that were set before it was compared with measurements. Only its levels passed. The figures are HSE06's, mostly for Si, Ge and GaN, and no gate oxide or silicon nitride was checked.", "levels": "Passed in HSE06 and DD-r²SCAN, and missed in the other two. 55 of 57 were found, and missed by 0.13 eV on average (10% of the gap), and by up to 0.67. DD-r²SCAN's missed by 0.13, HISS's by 0.18 and r²SCAN's by 0.28. Differences within a host missed by 0.14 eV, which is 90% of their mean size, though those over 0.2 eV had the right sign in 93% of pairs. The only three in oxides (Ga₂O₃ and ZnO) were all about 0.4 eV too shallow (34 to 71% of their depth). HSE06's gaps of GaN and AlN are 8% too narrow, and the other hybrids' 5 to 16% too wide. Oxides' gaps may be further off.", "relaxation_energies": "Missed. 20 were too large by 0.17 eV on average (53% of the measured mean), as an offset and not a factor, and the other hybrids' were larger still. In GaN about 0.07 eV of that comes from how the measured ones are defined. Changes within a host were good to 28%, and those over 0.1 eV had the right sign in 96% of pairs. Ten phonon energies were 37% too low, largely as they leave out the ions beyond the cell.", "light": "Missed. All 16 energies were too low, by 0.45 eV on average (17%; DD-r²SCAN's missed by 12% and HISS's by 11%) and by up to 1.3 in ZnO, though changes over 0.2 eV within a host all had the right sign. Ten widths in GaN were within 11% on average, but their order was unreliable.", "cross_sections": "Missed badly. 30 of 44 got a value. The 16 that release under three times their relaxation energy were off by a median factor of 10, and by up to 10⁵. The other 14 were off by a median factor of about 6,000, and by up to 10¹⁰ or more, nearly all too low, as were all 7 at attractive centres.", "barriers": "Missed. The cross-sections' own had a value for only 11, which missed by 0.02 eV on average, or as much as their size. Of the 16 classical barriers on the curves, 8 were under 0.1 eV, and the rest were 0.12 to 2.3 eV. So a high barrier or a small cross-section here doesn't show that the real capture is slow."}, "known_error": "A random sample, of 69 levels of 25 defects, was repeated in HSE06 in a cell about twice as large, at one k-point. In gaps over 2 eV the levels moved by 0.3% of the gap on average, the relaxation energies by 1.5% of their mean and the barriers by 5% of theirs. In narrower gaps those were 1.3%, 7% and 27%, the last mostly in a few cases. Cross-sections typically moved under twofold, but at worst by over 10⁵ (in Ge). By the later, fuller set of those repeats, about one in nine distances between the minima, and one in seven Huang–Rhys factors, moved by 10% or more. Searching 26 crossings in all coordinates changed their barriers by about 20% of their mean, and lowered 5 by over 0.1 eV. In a small cell, VASP's HSE06 repeated 172 sums of the two relaxation energies to 0.3% of their mean in the wider gaps, and to 0.5% in the narrower. In one more it ended in another electronic state, and was 55% higher. A barrier that rests on an extended curve is rough. Searching 61 defects again, with three times the random moves, found a lower state at 7 of their 183 stable charges (4%).", "definitions": "Q is the mass-weighted distance along the straight line from the higher charge's minimum (x = 0) to the lower's (x = 1). A charge's relaxation energy is its energy at the other's structure above its own minimum. Its phonon energy is from the cell's curvature along Q about that minimum, and its Huang–Rhys factor counts the phonons in its relaxation. A barrier on the curves is the least classical energy at which the two states meet, with the carrier at its band's edge. Tunnelling or a crossing off the line can make a real activation energy far lower, and a repulsive centre's field adds to it. Marcus's is (released − λ)²/4λ, for the mean relaxation energy λ, where the two are within twofold. A capture is inverted if it releases more than the final charge's relaxation energy. Light's energies are vertical ones, between the level and that band's edge. They're given where they lie in the gap and both charges keep the carrier on the defect, and don't show that it glows. A width is at half height, for a Gaussian. It takes one vibration along the line for all those in the cell, and so is narrower than they would give wherever soft and stiff ones both take part. A cross-section is for direct capture by many phonons alone, into one final structure, and is the coefficient over √(3kT/m), with the density-of-states mass. It leaves out capture through excited or hydrogen-like states, other vibrations, Auger capture and light, so a real one can be far larger. The carrier is taken to be in its band, though many oxides trap holes by themselves. A host's atom between the sites, with an empty site beside it, has sometimes just swung aside by about 1 Å, with its bonds whole. A small v is a vacancy.", "notes_with_values_in_HSE06_unless_they_name_another_method": ["Some of these results are doubtful; see the notes after them."], "band_gap_eV": {"HSE06": 5.29, "DD-r²SCAN": 5.59, "HISS": 6.02, "r²SCAN": 4.36}, "level_above_valence_band_eV": {"HSE06": 4.25, "DD-r²SCAN": 4.5, "HISS": 4.82, "r²SCAN": 3.72}, "distance_between_the_minima_u½Å": {"HSE06": 0.42, "DD-r²SCAN": 0.42, "HISS": 0.45, "r²SCAN": 0.39}, "longest_move_of_an_atom_Å": {"HSE06": 0.04, "DD-r²SCAN": 0.04, "HISS": 0.04, "r²SCAN": 0.03}, "states": [{"charge": 0, "net_spin_μB": 1, "structure_in_HSE06": "One As lies on a 4-fold site of C, with 5 C at 1.79 to 2.01 Å. One C lies 0.68 Å from a 4-fold site of C, with 3 C at 1.33 to 1.45 Å and 1 As at 2.01 Å. Those two atoms are 2.01 Å apart. Of the host's other atoms, these have drawn apart: C–C from 1.54 to 2.22 Å and C–C from 1.54 to 2.22 Å.", "relaxation_energy_eV": {"HSE06": 0.08, "DD-r²SCAN": 0.09, "HISS": 0.09, "r²SCAN": 0.08}, "phonon_energy_meV": {"HSE06": 62, "DD-r²SCAN": 63, "HISS": 61, "r²SCAN": 65}, "Huang_Rhys_factor": {"HSE06": 1.3, "DD-r²SCAN": 1.3, "HISS": 1.5, "r²SCAN": 1.2}}, {"charge": -1, "net_spin_μB": 0, "structure_in_HSE06": "One As lies 0.32 Å from a 4-fold site of C, with 5 C at 1.79 to 1.98 Å. One C lies 0.68 Å from a 4-fold site of C, with 3 C at 1.33 to 1.38 Å. Those two atoms are 2.37 Å apart. Of the host's other atoms, these have drawn apart: C–C from 1.54 to 2.38 Å and C–C from 1.54 to 2.16 Å.", "relaxation_energy_eV": {"HSE06": 0.08, "DD-r²SCAN": 0.08, "HISS": 0.09, "r²SCAN": 0.07}, "phonon_energy_meV": {"HSE06": 61, "DD-r²SCAN": 63, "HISS": 60, "r²SCAN": 64}, "Huang_Rhys_factor": {"HSE06": 1.3, "DD-r²SCAN": 1.3, "HISS": 1.4, "r²SCAN": 1.2}}], "electron_capture": {"reaction": "As_C–C_i(0) + e⁻ → As_C–C_i(-1)", "centre": "neutral", "energy_released_eV": {"HSE06": 1.04, "DD-r²SCAN": 1.09, "HISS": 1.2, "r²SCAN": 0.64}, "barrier_on_the_curves_eV": {"HSE06": "over 2.5", "DD-r²SCAN": "over 2.5", "HISS": "over 2.5"}, "Marcus's_barrier_eV": {"HSE06": "over 2.5", "DD-r²SCAN": "over 2.5", "HISS": "over 2.5", "r²SCAN": 1.06}, "emitted_light_eV": {"HSE06": 0.96, "DD-r²SCAN": 1.0, "HISS": 1.11, "r²SCAN": 0.56}, "its_width_at_0_K_eV": {"HSE06": 0.16, "DD-r²SCAN": 0.17, "HISS": 0.17, "r²SCAN": 0.16}, "absorbed_light_that_frees_the_carrier_eV": {"HSE06": 1.12, "DD-r²SCAN": 1.17, "HISS": 1.29, "r²SCAN": 0.71}, "doubts_on_the_cross_section": "In HSE06 the capture releases over three times its relaxation energy, where one vibration gives far too little, and other routes usually take over.", "direct_multiphonon_cross_section_at_300_K_cm²": {"HSE06": "under 1e-24", "DD-r²SCAN": "under 1e-24", "HISS": "under 1e-24", "r²SCAN": 6.2e-21}, "in_HSE06": {"coupling_eV_per_u½Å": 0.018, "coupling_taken_at": "As_C–C_i(-1)", "Sommerfeld_factor_at_300_K": 1.0}}, "hole_capture": {"reaction": "As_C–C_i(-1) + h⁺ → As_C–C_i(0)", "centre": "attractive", "energy_released_eV": {"HSE06": 4.25, "DD-r²SCAN": 4.5, "HISS": 4.82, "r²SCAN": 3.72}, "barrier_on_the_curves_eV": {"HSE06": "over 2.5", "DD-r²SCAN": "over 2.5", "HISS": "over 2.5", "r²SCAN": "over 2.5"}, "Marcus's_barrier_eV": {"HSE06": "over 2.5", "DD-r²SCAN": "over 2.5", "HISS": "over 2.5", "r²SCAN": "over 2.5"}, "emitted_light_eV": {"HSE06": 4.17, "DD-r²SCAN": 4.41, "HISS": 4.73, "r²SCAN": 3.64}, "its_width_at_0_K_eV": {"HSE06": 0.17, "DD-r²SCAN": 0.18, "HISS": 0.18, "r²SCAN": 0.17}, "absorbed_light_that_frees_the_carrier_eV": {"HSE06": 4.33, "DD-r²SCAN": 4.58, "HISS": 4.91, "r²SCAN": 3.79}, "doubts_on_the_cross_section": "In HSE06 the capture releases over three times its relaxation energy, where one vibration gives far too little, and other routes usually take over. An attractive centre often captures much faster through its hydrogen-like states.", "direct_multiphonon_cross_section_at_300_K_cm²": {"HSE06": "under 1e-24", "DD-r²SCAN": "under 1e-24", "HISS": "under 1e-24", "r²SCAN": "under 1e-24"}, "in_HSE06": {"coupling_eV_per_u½Å": 0.014, "coupling_taken_at": "As_C–C_i(0)", "Sommerfeld_factor_at_300_K": 16.0}}, "agreement_between_methods": {"the_level_lies": {"in the gap's upper half": "HSE06, DD-r²SCAN, HISS and r²SCAN"}, "the_lower_barrier_on_the_curves_is": {"neither, within 0.05 eV or both too high": "HSE06, DD-r²SCAN and HISS", "the electron's": "r²SCAN"}, "the_electron's_capture_is": {"inverted": "HSE06, DD-r²SCAN, HISS and r²SCAN"}, "the_hole's_capture_is": {"inverted": "HSE06, DD-r²SCAN, HISS and r²SCAN"}, "range_of_λ_among_the_hybrids_as_percent_of_its_mean": 9}, "atoms_in_HSE06": {"orbital_that_takes_the_carrier": "By Löwdin's projections at x = 0.5 and one k-point, which can make like atoms differ, it has 65% on C2 (mostly p), and 3% on the half of the atoms that is furthest from the defect.", "bonds_and_near_distances_that_change_most_Å_from_0_to_-1": ["C8–As1 1.910 → 1.935", "C1–As1 2.008 → 1.984", "C7–C2 1.399 → 1.381", "C11–C9 1.559 → 1.572", "C10–C12 1.559 → 1.572", "C7–As1 1.802 → 1.790"], "columns": "atom | place at x = 0, in Å from the defect's middle | move to x = 1, in Å | moments at x = 0 and 1, in μB", "nearest_atoms": ["C1 | -0.68 -0.28 -0.68 | -0.01 0.00 -0.01 | 0.05 0.00", "As1 | 0.68 0.28 0.68 | -0.03 0.00 -0.03 | 0.01 0.00", "C2 | -0.94 1.00 -0.94 | 0.00 0.00 0.00 | 0.47 0.00", "C3 | 0.06 -0.78 -1.82 | 0.00 -0.02 0.01 | 0.04 0.00", "C4 | -1.82 -0.78 0.06 | 0.01 -0.02 0.00 | 0.04 0.00", "C5 | 1.91 -0.72 -0.16 | 0.00 0.00 0.00 | 0.00 0.00", "C6 | -0.16 -0.72 1.91 | 0.00 0.00 0.00 | 0.00 0.00", "C7 | -0.09 1.71 -0.09 | -0.01 0.00 -0.01 | 0.04 0.00", "C8 | 1.83 1.29 1.83 | -0.01 0.00 -0.01 | 0.00 0.00", "C9 | 0.86 0.30 -2.65 | -0.01 0.00 0.02 | 0.01 0.00", "C10 | -2.65 0.30 0.86 | 0.02 0.00 -0.01 | 0.01 0.00", "C11 | 1.77 -0.57 -3.56 | 0.00 0.00 0.01 | 0.00 0.00", "C12 | -3.56 -0.57 1.77 | 0.01 0.00 0.00 | 0.00 0.00"]}, "curves_in_HSE06": {"columns": "x | Q in u½Å | the cell's energy in eV above its own minimum, of As_C–C_i(0) | of As_C–C_i(-1). Brackets mark a point that the curve leaves out, as one charge's electrons are changing their state there or before it, and a dash one that wasn't obtained.", "points": ["-5.68 | -2.41 | 2.597 | 3.458", "-4.15 | -1.76 | 1.397 | 2.075", "-2.70 | -1.15 | 0.597 | 1.083", "-1.30 | -0.55 | 0.139 | 0.420", "0.00 | 0.00 | 0.000 | 0.080", "0.25 | 0.11 | 0.005 | 0.045", "0.50 | 0.21 | 0.021 | 0.020", "0.75 | 0.32 | 0.047 | 0.005", "1.00 | 0.42 | 0.083 | 0.000", "2.32 | 0.98 | 0.450 | 0.142", "3.71 | 1.57 | 1.161 | 0.604", "5.10 | 2.17 | 2.221 | 1.404", "6.56 | 2.78 | 3.701 | 2.605"]}, "host_crystal": {"primitive_cell_Å": ["0.0000 1.7799 -1.7799", "-1.7799 -1.7799 0.0000", "0.0000 1.7799 1.7799"], "supercell_matrix": [[-3, 0, 3], [-3, 0, -3], [-3, -6, -3]], "nearest_image_Å": 10.7, "means_over_directions_in_r²SCAN": {"optical_permittivity": 5.78, "static_permittivity": 5.78}, "masses_of_one_band_and_valley_in_HSE06": {"electron": {"density_of_states": 0.48, "harmonic_mean": 0.37}, "hole": {"density_of_states": 0.61, "harmonic_mean": 0.33}}}, "notes_on_the_results": {"notes_with_values_in_HSE06_unless_they_name_another_method": ["This As_C–C_i(-1) lies 1.27 eV above the lowest that was found at that charge, and so is metastable. The level between the two charges' lowest states is at 2.98 eV from the valence band's edge."]}, "run_times": ["HSE06 relaxation and search for lower electronic states in our DFT code, 4 runs (217 atoms): 25 to 35 s each on one H100.", "HSE06 in our DFT code: both charges' relaxations, the points of both curves, and the searches for lower electronic states (217 atoms): 207 s on one H100.", "HSE06 relaxation of the perfect supercell, and band edges in the primitive cell, in our DFT code (216 atoms): 9 s on one H200.", "HSE06 electron–phonon couplings with the band edges in our DFT code (217 atoms): 104 s on one H100.", "DD-r²SCAN in our DFT code: both charges' relaxations, the points of both curves, and the searches for lower electronic states (217 atoms): 185 s on one H100.", "DD-r²SCAN relaxation of the perfect supercell, and band edges in the primitive cell, in our DFT code (216 atoms): 15 s on one H200.", "HISS in our DFT code: both charges' relaxations, the points of both curves, and the searches for lower electronic states (217 atoms): 198 s on one H100.", "HISS relaxation of the perfect supercell, and band edges in the primitive cell, in our DFT code (216 atoms): 27 s on one H200.", "r²SCAN in our DFT code: both charges' relaxations, the points of both curves, and the searches for lower electronic states (217 atoms): 856 s on 32 vCPUs (Intel Xeon 6975P-C).", "r²SCAN relaxation of the perfect supercell, and band edges in the primitive cell, in our DFT code (216 atoms): 27 s on 32 vCPUs (Intel Xeon)."]}